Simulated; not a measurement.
{"formula": "K3FeOs2O9", "space_group": "P-3m1", "property": "band gap", "method": {"name": "HSE06, without phonons or spin–orbit coupling", "program": "dft", "known_error": "In our tests HSE06 left no gap in two magnets that are measured to have one of about 1 eV or more."}, "notes": ["The calculation keeps the crystal's symmetry, so it could miss a gap that needs orbitals or charges to order, or atoms to pair.", "Spin–orbit coupling, which is left out, can open a gap in a partly filled 4d or 5d shell.", "An atomic sphere holds only a third to three quarters of a 4d or 5d ion's spin.", "The remaining notes are on the crystal's structure and ground state.", "The magnetic orders were compared without spin–orbit coupling, which is strong on Os, and can change which is lowest.", "r²SCAN+U can choose the wrong magnetic order, or give one to a crystal that really has none."], "caution": "The crystal's structure or ground state is in some doubt; see the notes after the results.", "structure": {"cell": {"a": 5.511, "c": 6.769}, "sites": [["K", "1a", 0, 0, 0], ["K", "2d", "1/3", "2/3", 0.338], ["Fe", "1b", 0, 0, 0.5], ["Os", "2d", "1/3", "2/3", 0.8318], ["O", "3e", 0.5, 0, 0], ["O", "6i", 0.1717, 0.8283, 0.676]], "relaxed_in": "r²SCAN+U (U = 2.5 eV on Fe)", "starting_structure": "a calculated one from the Alexandria database"}, "values": {"band_gap_eV": 0.0, "sizes_of_the_largest_moments_within_atomic_spheres_μB": {"Fe": 4.0, "Os": 0.67}}, "ground_state": {"method": "r²SCAN+U", "program": "dft", "energy_above_hull_meV_per_atom": 22, "band_gap_eV": 0.0, "band_gap_with_spin_orbit_eV": 0.0, "magnetic_order": "antiferromagnetic"}, "notes_on_the_results": {"notes": ["The remaining notes are on the crystal's structure and ground state.", "The crystal comes out as a metal with its U, which suits insulators: a U favours moments, and an order of charges or orbitals that would open a gap can be missed."]}, "run_times": {"this_property": ["HSE06 single point with band energies, 2 runs (30 atoms, 50 k-points, bands at 7 k-points, spin-polarised): 8.3 to 11 min each on 32 vCPUs (Intel Xeon).", "PBEsol+U single point, 4 runs (30 atoms, 9 k-points, spin-polarised): 9 to 22 s each on 4 vCPUs (Intel Xeon), summing to 58 s.", "PBEsol+U search for the lowest filling of the orbitals (30 atoms, 9 k-points, spin-polarised, light settings): 2.0 min on 4 vCPUs (Intel Xeon).", "Together these used 11 vCPU-hours."]}}